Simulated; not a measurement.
{"formula": "AgSbTeO6", "space_group": "P-31c", "property": "orbital make-up of the electronic states", "method": {"name": "r²SCAN, with Löwdin's projections of the states", "program": "our DFT code", "known_error": "In our tests on 61 crystals, our DFT code and VASP agreed within 0.05 eV on a centre and 1 point on a share nine times in ten, but another choice of orbitals often changes a share by 10 to 60% of itself, and typically moves a centre by 0.1 eV, or by 0.3 for an early metal's d and 0.7 for a metal's p."}, "notes": ["Our DFT code projects the states on free atoms' orbitals, made orthogonal by Löwdin's method, and our own script averages over energy, so counts and shares are approximate.", "A shell's centre is the mean energy of the middle 80% of its filled states, over all its element's atoms, and its marks are the means around their 10% and 90% points. Its count includes its share of the bonds, so a formally empty shell has one too.", "What a shell has below the lowest energy that is counted, as in the 2s bands of N, O and F, is left out, so its count can be short.", "Energies are from the valence-band top, and states are counted down to −12 eV, or −17 for Sb 5s and Te 5s. A shell may have gaps between its marks, so its centre is a mean and needn't be a level. Weight in a distant band can pull a mark far out, and the centre too.", "The shares of the highest filled and the lowest empty state are means over any states that are degenerate with them. Those within 0.3 eV can differ, since a flatter band nearby can outweigh that state.", "These states are calculated without spin–orbit coupling, which would split Sb 5p and Te 5p.", "The remaining notes are on the crystal's structure and ground state.", "r²SCAN puts Cu's and Ag's filled d levels too high, so such a compound's gap is typically 0.8 to 1.5 eV too narrow, and can close."], "caution": "Some of these results are doubtful; see the notes after them.", "values": {"filled_shells": {"Ag 4d": {"electrons_per_atom": 9.9, "centre_eV": -1.01, "lower_mark_eV": -2.6, "upper_mark_eV": -0.2}, "Sb 5s": {"electrons_per_atom": 0.7, "centre_eV": -9.48, "lower_mark_eV": -11.8, "upper_mark_eV": -8.1}, "Sb 5p": {"electrons_per_atom": 1.1, "centre_eV": -6.04, "lower_mark_eV": -7.5, "upper_mark_eV": -4.1}, "Te 5s": {"electrons_per_atom": 0.8, "centre_eV": -11.13, "lower_mark_eV": -12.0, "upper_mark_eV": -8.8}, "Te 5p": {"electrons_per_atom": 1.3, "centre_eV": -6.74, "lower_mark_eV": -7.5, "upper_mark_eV": -4.9}, "O 2p": {"electrons_per_atom": 5.0, "centre_eV": -3.98, "lower_mark_eV": -7.4, "upper_mark_eV": -2.2}}, "shares_within_0.3_eV_of_the_valence_band_top_percent": {"Ag 4d": 72, "O 2p": 24, "the rest": 3}, "shares_within_0.3_eV_of_the_conduction_band_bottom_percent": {"O 2p": 26, "Te 5s": 17, "Sb 5s": 15, "the rest": 42}, "shares_of_the_highest_filled_state_percent": {"Ag 4d": 70, "O 2p": 28, "the rest": 2}, "shares_of_the_lowest_empty_state_percent": {"O 2p": 22, "Te 5s": 16, "Sb 5s": 15, "the rest": 46}}, "structure": {"cell": {"a": 5.25, "c": 10.4}, "sites": [["Ag", "2b", 0, 0, 0], ["Sb", "2c", "1/3", "2/3", 0.25], ["Te", "2d", "2/3", "1/3", 0.25], ["O", "12i", 0.0082, 0.3812, 0.6455]], "relaxed_in": "r²SCAN", "starting_structure": "a calculated one from the Alexandria database"}, "ground_state": {"method": "r²SCAN", "program": "our DFT code", "energy_above_hull_meV_per_atom": 0, "magnetic_order": "none"}, "notes_on_the_results": {"notes": ["The rest of the states lies in shells that aren't named, such as most elements' outer s, or in no orbital, as between the atoms. At the conduction-band bottom it is so large that the named shells are a poor description. Most metals' empty p shells aren't projected on, so their neighbours' counts and shares take in part of that weight."]}, "run_times": {"this_property": ["Our DFT code, r²SCAN single point with density of states (18 atoms, 147 k-points, 864-point k-mesh for the density of states): 14 s on 16 vCPUs (AMD EPYC)."]}}